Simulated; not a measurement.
{"formula": "BaSrAg2H6", "space_group": "C2/c", "property": "refractive index and optical absorption", "method": {"name": "r²SCAN by independent particles, moved to HSE06's gap, without excitons, local fields, phonons or spin–orbit coupling", "program": "dft", "known_error": "In our tests on 54 crystals with direct gaps over 1.2 eV, it missed the refractive index measured below the gap by 3% on average, while Abbe numbers were about a quarter too high, and absorption near the edge was often only half the measured."}, "notes": ["The onsets share the error of HSE06's gap. In our tests on 80 compounds of Cu or Ag, HSE06 missed the measured gap by 0.35 eV on average, and was usually too narrow.", "Coordinates of k are in the reciprocal axes of the conventional cell."], "caution": "Some of these results are doubtful; see the notes after them.", "structure": {"cell": {"a": 9.006, "b": 10.522, "c": 6.92, "beta": 109.18}, "sites": [["Ba", "4e", 0, 0.1681, 0.25], ["Sr", "4e", 0, 0.5766, 0.25], ["Ag", "8f", 0.1991, 0.1353, 0.8319], ["H", "8f", 0.075, 0.3848, 0.1124], ["H", "8f", 0.1691, 0.2572, 0.6524], ["H", "8f", 0.1742, 0.0323, 0.0169]], "relaxed_in": "r²SCAN", "starting_structure": "a calculated one from the Alexandria database"}, "values": {"refractive_index_at_long_wavelengths": 2.33, "electronic_permittivity": 5.43, "refractive_index_at_589_nm": 2.58, "refractive_index_at_589_nm_by_polarisation": {"at 5° from c": 2.34, "along b": 2.42, "nearly perpendicular to the bc plane": 2.94}, "birefringence_at_long_wavelengths": 0.185, "birefringence_at_589_nm": 0.6, "abbe_number": null, "onset_of_direct_absorption_at_1_per_μm_eV": 1.5, "onset_above_band_gap_eV": 0.28, "onset_of_direct_absorption_at_10_per_μm_eV": 2.49, "direct_absorption_at_589_nm_per_μm": 6.1, "efficiency_of_an_ideal_solar_cell_0.5_μm_thick_by_direct_absorption_percent": 23.9}, "ground_state": {"method": "r²SCAN", "program": "dft", "energy_above_hull_meV_per_atom": 62, "magnetic_order": "none"}, "notes_on_the_results": {"notes": ["Every transition is moved up by 0.48 eV, which makes the least direct gap 1.46 eV, as in HSE06. The band gap in HSE06 is 1.23 eV, and without phonons nothing is absorbed between the two.", "The transition across r²SCAN's least direct gap, at the zone-boundary point k = (0, 1, 0), is weak: its Kane energy 2|p|²/m is 0.67 eV, as a mean over polarisations. The first transition at that point whose mean Kane energy is 1 eV or more lies 2.38 eV higher.", "Some polarisation reaches 1 per μm at 1.46 eV, and at 1.86 eV all of them do, a spread of 0.39 eV. The first polarisation lies nearly perpendicular to the ab plane and the last at 13° from a, 85° apart.", "Up to 8 eV, the mean ε₂, smoothed by 0.1 eV, has a peak of 6.6 at 4.2 eV.", "Light of 589 nm lies above the direct gap, so the index there is the real part of a complex one, which we haven't tested and which can change fast with the wavelength. The mean index rises by 0.0236 from 656 to 486 nm, for an Abbe number of 67.2, which doesn't count, since the crystal absorbs at or near those wavelengths.", "Sunlight (AM1.5G) offers 38.8 mA/cm² above the band gap of 1.23 eV, of which a film 500 nm thick on a mirror, with no reflection at its front, absorbs 28.1 by direct transitions. With only the radiative loss of a perfect absorber with that gap, a film's efficiency would be 23.9%.", "The remaining notes are on the crystal's structure and ground state.", "At its size, the gap in r²SCAN is typically 20 to 40% too narrow, by our tests, and can be under half the real one."]}, "run_times": {"this_property": ["HSE06 single point with band energies (20 atoms, 54 k-points, bands at 3 k-points): 16 s on 16 vCPUs (AMD EPYC).", "HSE06 single point (20 atoms, 54 k-points): 19 s on 16 vCPUs (Intel Xeon).", "r²SCAN single point with independent-particle optics (20 atoms, 5×5×5 k-mesh, 149 bands, k·p interpolation between the k-points): 15 s on 16 vCPUs (AMD EPYC).", "r²SCAN single point with independent-particle optics (20 atoms, 5×5×5 k-mesh, 1 k-point for the optics, 47 empty bands): 7 s on 16 vCPUs (AMD EPYC).", "Together these used 15 vCPU-minutes."]}}